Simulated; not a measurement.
{"formula": "YZr2NiCu2Al3", "space_group": "Amm2", "property": "plasma frequency and Fermi velocity", "method": {"name": "r²SCAN", "program": "The DFT code and BoltzTraP2 26.3.1", "known_error": "In our tests on 28 metals, its plasma frequencies missed the measured ones by 13% in the median and were mostly too high, most of all in the magnets Fe and FeSn, at 1.7 and 2.6 times the measured."}, "notes": ["BoltzTraP2 interpolated the bands from 558 irreducible k-points. The sums over the Fermi surface are at 300 K, without spin–orbit coupling. The plasma frequency is Drude's, unscreened. All electrons are taken to have one mean free path λ, which isn't calculated. Correlations that make electrons heavier are left out."], "structure": {"cell": {"a": 4.027, "b": 11.481, "c": 6.632}, "sites": [["Y", "2a", 0, 0, 0], ["Zr", "4d", 0, 0.204, 0.3856], ["Ni", "2a", 0, 0, 0.5762], ["Cu", "4e", 0.5, 0.1713, 0.0907], ["Al", "2b", 0.5, 0, 0.3524], ["Al", "4e", 0.5, 0.1221, 0.7038]], "relaxed_in": "r²SCAN", "starting_structure": "a calculated one from the Open Quantum Materials Database"}, "values": {"plasma_frequency_eV": 2.92, "rms_fermi_velocity_1e5_m_per_s": 3.02, "resistivity_times_mean_free_path_1e-16_ohm_m2": 18.2, "lowest_plasma_frequency_eV": 2.64, "highest_plasma_frequency_eV": 3.35, "resistivity_times_mean_free_path_along_best_axis_1e-16_ohm_m2": 13.9, "resistivity_times_mean_free_path_along_worst_axis_1e-16_ohm_m2": 21.7}, "ground_state": {"method": "r²SCAN", "program": "dft", "energy_above_hull_meV_per_atom": 28, "magnetic_order": "none"}, "notes_on_the_results": {"notes": ["The plasma frequency is 3.35 eV along a, 2.73 along b and 2.64 along c, with a root mean square of 2.92. On their own k-mesh, these sums have 0.61 states per eV and atom at the Fermi level.", "The resistivity times λ is 13.9 × 10⁻¹⁶ Ω m² along a, 21.6 along b and 21.7 along c, with a harmonic mean of 18.2."]}, "run_times": {"this_property": ["r²SCAN single point with band energies (9 atoms, 300 k-points, bands at 92 k-points): 27 s on 4 vCPUs (AMD EPYC).", "r²SCAN single point with band energies, 4 runs (9 atoms, 300 k-points): from 15 s (bands at 558 k-points) to 19 s (bands at 320 k-points) on 16 vCPUs (AMD EPYC), summing to 67 s.", "BoltzTraP2, band interpolation and Boltzmann transport, 3 runs (9 atoms, 6 bands): from 4 s (92 irreducible k-points) to 4 s (558 irreducible k-points) on 4 vCPUs (Intel Xeon), summing to 12 s.", "Together these used 20 vCPU-minutes."]}}